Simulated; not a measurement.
{"material": "amorphous Si₅₀B₂₂Li₁₈Al₁₀ oxide", "nominal_atomic_percent": {"Al": 3.89, "B": 8.56, "Li": 7.0, "O": 61.09, "Si": 19.46}, "how_its_cells_were_made": "The learned potential PET-MAD-S 1.6 cooled 6 melts of about 103 atoms (starting temperature 4100 to 4500 K) at 110 to 120 K/ps, with its pressure corrected to DFT's, to 45% of their starting temperature, and then to 300 K in a few ps. VASP, in r²SCAN+rVV10 without spin, then relaxed each glass's atoms and volume at 0 K. Springs kept the hot anions from pairing. So fast a quench leaves more disorder than a real glass has, and the composition may really crystallise or unmix.", "caution": "Some of these results are doubtful; see the notes after them.", "cell": "Number 5 of 6. One cell's values scatter about the glass's.", "atoms_in_the_cell": {"Al": 4, "B": 9, "Li": 7, "O": 63, "Si": 20}, "structure": {"method": "A learned potential's quench, last relaxed in r²SCAN+rVV10 by our DFT code.", "cubic_cell_side_angstrom": 11.28, "positions_angstrom": {"Al": [[8.33, 3.35, 0.94], [2.0, 2.03, 6.68], [7.22, 0.88, 5.47], [3.46, 8.6, 9.96]], "B": [[7.62, 8.98, 0.54], [2.77, 6.82, 5.5], [2.7, 5.94, 3.18], [4.1, 0.01, 9.93], [11.07, 1.38, 4.75], [8.78, 10.39, 7.14], [3.3, 7.25, 1.16], [10.81, 5.46, 8.55], [7.07, 5.6, 7.52]], "Li": [[9.55, 1.42, 2.33], [6.69, 5.0, 10.9], [9.06, 1.83, 7.47], [3.9, 3.65, 8.33], [1.45, 4.11, 10.28], [9.7, 8.27, 9.06], [0.84, 6.83, 9.87]], "O": [[5.98, 0.32, 6.53], [11.26, 0.9, 1.46], [7.03, 4.45, 1.47], [4.43, 8.04, 8.64], [3.86, 10.15, 10.62], [3.0, 2.06, 3.42], [10.45, 6.66, 8.88], [3.49, 1.22, 6.39], [9.59, 4.26, 4.68], [7.46, 5.42, 8.84], [0.13, 5.21, 2.78], [8.85, 5.84, 2.76], [4.26, 11.18, 8.56], [3.12, 4.67, 3.25], [10.39, 9.85, 2.13], [7.95, 10.23, 0.12], [0.93, 5.14, 8.47], [5.95, 6.3, 7.24], [8.2, 1.6, 0.82], [6.05, 0.21, 1.3], [4.15, 7.83, 2.03], [1.38, 1.63, 8.2], [0.71, 2.24, 10.61], [8.62, 0.11, 6.35], [9.59, 3.39, 2.16], [5.28, 2.23, 8.13], [1.55, 10.95, 3.2], [11.12, 7.44, 1.62], [10.6, 8.96, 10.79], [2.47, 0.94, 1.18], [7.81, 2.53, 5.68], [4.17, 3.17, 1.26], [1.75, 6.21, 6.18], [7.84, 5.03, 6.55], [6.8, 0.82, 9.99], [10.13, 1.0, 4.04], [3.51, 5.64, 8.03], [2.46, 3.71, 6.8], [6.77, 0.5, 3.84], [3.25, 3.68, 10.08], [6.35, 8.45, 0.59], [7.01, 4.57, 4.11], [7.76, 2.87, 8.63], [1.3, 9.85, 0.82], [3.87, 7.34, 6.1], [8.64, 4.18, 10.73], [1.69, 8.62, 9.7], [5.84, 3.23, 10.47], [6.13, 9.38, 2.98], [10.06, 1.37, 8.87], [2.27, 6.42, 1.87], [0.63, 5.51, 11.26], [9.97, 4.35, 8.38], [4.21, 11.07, 3.04], [6.36, 6.74, 2.68], [1.53, 3.25, 1.59], [0.76, 1.79, 5.46], [2.66, 6.86, 4.13], [4.2, 1.24, 10.56], [3.33, 7.27, 11.14], [0.67, 11.07, 9.86], [8.96, 9.41, 7.87], [8.63, 8.16, 0.98]], "Si": [[0.27, 1.27, 9.28], [6.43, 2.23, 9.3], [5.82, 10.98, 2.83], [7.27, 5.41, 2.74], [7.25, 0.43, 0.23], [8.57, 4.21, 9.15], [2.86, 0.57, 2.75], [10.18, 8.61, 1.07], [5.75, 8.1, 2.08], [4.47, 6.9, 7.56], [1.15, 1.86, 0.82], [9.92, 4.66, 3.13], [8.05, 4.06, 5.26], [4.71, 0.85, 7.33], [2.09, 5.15, 7.36], [4.25, 2.82, 10.93], [0.81, 9.66, 10.54], [2.99, 3.3, 2.36], [0.59, 6.04, 1.44], [0.5, 10.69, 1.97]]}}, "density": {"method": "The volume that VASP's r²SCAN+rVV10 gave after the learned potential's quench.", "known_error": "It was 4% from the measured density (root mean square) in 45 oxide glasses and dense films.", "g_per_cm3": 2.11}, "thermal_conductivity": {"method": "Calculated by the harmonic theory of Allen and Feldman, in r²SCAN+rVV10 without spin, by our plane-wave PAW DFT code. That relaxed the cell's atoms again at its volume, to 0.003 eV/Å, and found its force constants by perturbation theory, at 500 eV and Γ. They were interpolated to 4×4×4 wavevectors, with the long-ranged forces of the Born charges. A mode's diffusivity sums its couplings to the others by the heat flux, and we gave that sum's delta function a Gaussian's standard deviation of 1.5 meV, which is four spacings of the lower half of the modes. The modes have Bose–Einstein statistics, and the structure is frozen at every temperature. Anharmonicity, the long free paths of sound waves, any electrons' heat and a film's interfaces are left out.", "known_error": "It usually reads low, and it failed its check on films. For about 55 bulk oxide glasses at room temperature, it gave a median 0.8 of the measured value, and 0.65 to 1.1 for eight in ten. About a quarter of those were measured as diffusivities, which we multiplied by our own heat capacities. For 19 oxide and nitride films the median was 0.8 too, but that range was 0.5 to 1.6, and it predicted the changes between one laboratory's films no better than assuming none. In–Zn and In–Ga–Zn oxides read 0.45 to 0.75, and no oxide of Hf or Zr could be checked. Other temperatures are nearly unchecked, and the cold values can be much lower still, as Si₃N₄'s was at 100 K.", "at_300_k_w_per_m_k": 0.695, "along_x_y_and_z_at_300_k_w_per_m_k": [0.636, 0.756, 0.692], "by_temperature_w_per_m_k": {"100 K": 0.338, "150 K": 0.472, "200 K": 0.569, "250 K": 0.64, "300 K": 0.695, "400 K": 0.769, "500 K": 0.816, "600 K": 0.846}, "notes_on_the_results": {"cautions": ["It had an imaginary mode of 11.4 cm⁻¹ at Γ, and was pushed along that and relaxed again."]}}, "dielectric_response": {"method": "Perturbation theory in r²SCAN+rVV10 by our DFT code, on a shifted 2×2×2 mesh, with the ions' part from the harmonic modes at Γ. One soft mode can dominate that part in a cell.", "known_error": "These weren't themselves checked against measurements. In 356 oxide cells both constants were a median 2% above those of a method in VASP, whose static constant erred by about 25% against measured oxides. That one was 1.6 to 1.8 times too high for five of nine films with much La or Zr, and only 0.4 to 0.6 of the four highest measured constants, those of Nb₂O₅, SrTa₂O₆, LaLuO₃ and a bismuth borate.", "electronic_dielectric_constant": 2.17, "static_dielectric_constant": 4.38, "mean_born_charges_e": {"Al": 2.71, "B": 2.07, "Li": 1.04, "O": -1.56, "Si": 3.07}}, "notes_on_the_results": {"caution": ["In this cell, as last relaxed in r²SCAN+rVV10 by our DFT code, boron has only two neighbours within 2 Å at 2 of 9 sites. The learned potential's fast quench often leaves such atoms, which a real glass needn't have. In r²SCAN+rVV10, cells with them typically have a harmonic mode at 1,800 to 2,100 cm⁻¹, which cells without them lack."]}, "run_times": ["r²SCAN+rVV10 relaxation, perturbation theory with a field and Allen–Feldman sums in our DFT code (103 atoms): 799 s on 16 vCPUs (AMD EPYC)."]}